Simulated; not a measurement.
{"formula": "NiCN2", "space_group": "P6_3/mmc", "property": "surface energy and band edges", "of": {"face": "(1 0 -1 2)", "termination": "N, with C at 0.62 Å beneath it as cut"}, "method": {"name": "r²SCAN on a slab, with HSE06 for the band edges that are marked so", "program": "dft"}, "notes": ["The cut breaks 17.9 Ni–N (2.11 Å) bonds per nm², for the two new faces together.", "The slab is bare and stoichiometric. A learned potential (PET-OMat) chose its cut and starting positions, from which r²SCAN relaxed it, with its middle held.", "The remaining notes are on the crystal's structure and ground state.", "A non-collinear magnetic order, of which none was calculated, may be lower.", "r²SCAN can choose the wrong magnetic order, or give one to a crystal that really has none."], "caution": "Some of these results are doubtful; see the notes after them.", "values": {"surface_energy_J_per_m2": null, "ionisation_energy_eV": null, "electron_affinity_eV": null}, "structure": {"cell": {"a": 3.13, "c": 9.236}, "sites": [["Ni", "2a", 0, 0, 0], ["C", "2c", "1/3", "2/3", 0.25], ["N", "4f", "1/3", "2/3", 0.1172]], "relaxed_in": "r²SCAN", "starting_structure": "a measured one from the Crystallography Open Database", "slab": {"atoms": 64, "thickness_A": 18.7, "surface_cell": {"a": 3.13, "b": 10.71, "gamma": 90.0}}}, "ground_state": {"method": "r²SCAN", "program": "dft", "energy_above_hull_meV_per_atom": 48, "magnetic_order": "antiferromagnetic"}, "notes_on_the_results": {"notes": ["The slab, or the cell that it's set against, may not have kept the crystal's state of spins and orbitals, since the slab has under a quarter of that cell's gap. So its figures are unreliable, and none is given as a value.", "The remaining notes are on the crystal's structure and ground state.", "Without a U, the gap in r²SCAN of a compound with moments on an open d shell can be several times too narrow."], "on_the_method": {"known_error": "None applies, since it gives no value."}}, "run_times": {"this_property": ["The learned potential PET-OMat, first guess at the structure, which DFT may not use (8 atoms): 11 s on 4 vCPUs (AMD EPYC).", "The learned potential PET-OMat, screening and relaxations of candidate slabs, 3 runs (at most 96 atoms): from 79 s (1 face) to 4.2 min (13 faces) on 16 vCPUs (Intel Xeon), summing to 8.5 min.", "r²SCAN relaxation in a fixed cell, 8 runs (spin-polarised, cell with vacuum): from 17 s (32 atoms, 12 k-points, 5 steps) to 6.1 min (96 atoms, 24 k-points, 10 steps) on 16 vCPUs (AMD EPYC), summing to 14 min.", "r²SCAN single point, 14 runs (spin-polarised): from 12 s (32 atoms, 21 k-points, cell with vacuum) to 8.2 min (96 atoms, 54 k-points, cell with vacuum) on 16 vCPUs, summing to 24 min.", "r²SCAN single point, 3 runs (spin-polarised): from 15 s (8 atoms, 189 k-points) to 38 s (16 atoms, 234 k-points) on 4 vCPUs (AMD EPYC), summing to 81 s.", "r²SCAN single point with band energies, 2 runs (bands at 23 k-points, spin-polarised, cell with vacuum): 65 s (48 atoms, 21 k-points) and 2.8 min (64 atoms, 108 k-points) on 16 vCPUs (AMD EPYC).", "r²SCAN single point with band energies (8 atoms, 147 k-points, bands at 1 k-point, spin-polarised): 6 s on 4 vCPUs (AMD EPYC).", "HSE06 single point with band energies (8 atoms, 147 k-points, bands at 4 k-points, spin-polarised): 21 s on 16 vCPUs (AMD EPYC).", "HSE06 single point, 3 runs (spin-polarised, cell with vacuum): from 88 s (32 atoms, 8 k-points) to 18 min (64 atoms, 14 k-points) on 16 vCPUs (AMD EPYC), summing to 23 min.", "Together these used 20 vCPU-hours.", "These runs were for 4 cuts of its faces together."]}}